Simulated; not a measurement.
{"formula": "CaLaAl3O7", "space_group": "Cmm2", "property": "lattice thermal conductivity", "of": {"temperature_K": 600}, "method": {"name": "the phonons' Boltzmann equation with three-phonon, four-phonon and isotope scattering, and wave-like tunnelling between branches, on forces from r²SCAN", "program": "The DFT code, phono3py 4.13 and FourPhonon 1.3, with our own scripts for the force constants", "known_error": "In our tests near 300 K, some in PBEsol, crystals that were too anharmonic for this method or had imaginary modes came out at 0.3 to 4 times the measured value."}, "notes": ["The crystal is taken as perfectly ordered, and any mixing of its elements on one kind of site, as in a solid solution, would usually lower the conductivity, and greatly if their masses differ widely.", "An element's sites are numbered in the order in which the structure lists them.", "Wavevectors q are in the reciprocal axes of the conventional cell.", "The remaining notes are on the crystal's structure and ground state.", "The gap in r²SCAN is typically 20 to 30% too narrow, by our tests."], "caution": "Some of these results are doubtful; see the notes after them.", "structure": {"cell": {"a": 10.894, "b": 11.169, "c": 5.151}, "sites": [["Ca", "4d", 0.1588, 0, 0], ["La", "4e", 0, 0.3353, 0.0237], ["Al", "4c", 0.25, 0.25, 0.5251], ["Al", "4d", 0.3523, 0, 0.5559], ["Al", "4e", 0, 0.1396, 0.4767], ["O", "2a", 0, 0, 0.3288], ["O", "2b", 0, 0.5, 0.6917], ["O", "4d", 0.3586, 0, 0.2191], ["O", "4e", 0, 0.1406, 0.813], ["O", "8f", 0.1238, 0.2151, 0.3284], ["O", "8f", 0.2126, 0.3755, 0.7154]], "relaxed_in": "r²SCAN", "starting_structure": "a calculated one from the Alexandria database"}, "values": {"conductivity_W_per_m_K": null}, "ground_state": {"method": "r²SCAN", "program": "dft", "energy_above_hull_meV_per_atom": 13, "magnetic_order": "none"}, "notes_on_the_results": {"notes": ["The conductivity isn't settled, since at 600 K the calculated widths of its phonons are on average 9.5% of their frequencies, and we trust this perturbation theory only up to 8%. The fitted force constants give no imaginary phonon.", "The solution itself came to 1.54 W/(m K), as a mean over directions. That and the figures below may be far off, and count as no values. In our tests, crystals that were too anharmonic mostly came out at 0.4 to 0.9 times their measured conductivities, but CuI at 4 times. The force constants were fitted to the forces in 70 randomly displaced supercells, with Born charges found by perturbation theory with r²SCAN.", "By direction, the solution came to 1.55 W/(m K) along a, 1.80 along b and 1.28 along c.", "The heat capacity is 2.85 MJ/(m³ K). In displacements as large as classical thermal motion's, the cubic forces are 21% of the harmonic ones. The strongest bonds set that figure, which says little of a loosely held atom. Over all the modes, most of which carry little heat, the phonons' widths are on average 9.5% of their frequencies. Four-phonon collisions make 30% of the scattering of those that carry the heat.", "Half of the heat is carried by phonons below 83 cm⁻¹, and nine tenths below 613, in a spectrum that reaches 942 and whose widest gap runs from 692 to 746. Half is carried by free paths of over 1.0 nm, in modes that hold 1.5% of the heat capacity. Half is carried by phonons that are faster than 2.8 km/s, and half by those that live longer than 0.47 ps. These medians follow whichever modes still carry the heat, so more scattering can raise them.", "By frequency, in steps of 100 cm⁻¹ from zero, the shares of the heat are 54, 10, 7, 10, 9, 1, 3 and 3%, with 4% above 800. By branch, counted from the lowest at each wavevector, the first 6 carry 7, 25, 9, 5, 6 and 3%, and the other 66 together 45%.", "These are the 8 modes with the largest shares of the heat on this mesh of 162 wavevectors, each with its number of equivalent wavevectors, its frequency, speed and lifetime, and their joint share: branch 2 at q = (0, 1/3, 1/9), ×4, 49 cm⁻¹, 3.8 km/s, 7.2 ps, 8.9%; branch 2 at q = (1/3, 0, 1/9), ×4, 49 cm⁻¹, 3.7 km/s, 5.7 ps, 7.1%; branch 3 at q = (0, 0, 1/9), ×2, 50 cm⁻¹, 6.8 km/s, 3.7 ps, 6.0%; branch 5 at q = (0, 1/3, 0), ×2, 75 cm⁻¹, 6.7 km/s, 1.4 ps, 3.6%; branch 1 at q = (0, 0, 1/9), ×2, 25 cm⁻¹, 3.4 km/s, 7.8 ps, 3.1%; branch 4 at q = (1/3, 0, 0), ×2, 68 cm⁻¹, 5.3 km/s, 1.4 ps, 2.2%; branch 2 at q = (0, 0, 1/9), ×2, 25 cm⁻¹, 3.4 km/s, 5.1 ps, 2.1%; branch 2 at q = (0, 1/3, 0), ×2, 37 cm⁻¹, 3.0 km/s, 3.6 ps, 1.9%. The modes nearest Γ also stand for the longer waves that the mesh misses, so their shares, and those of the lowest frequencies, depend on the mesh. The four-phonon rates are sampled at random, so the lifetime and share of a mode that is scattered mostly that way can be far off.", "It would be 29% higher without four-phonon scattering, the same with one isotope of each element, and the same by relaxation times, which treat every collision as resisting the flow. Tunnelling between modes gives 61% of it, or 0.94 W/(m K), which is left out of the shares of the heat above. Our own correction for the longest sound waves, which phono3py's mesh samples poorly, gives 5% of the conductivity. In grains of 100 nm, whose walls scatter every phonon, it is 1.49 W/(m K), or 97% as much. That includes 0.94 W/(m K) of tunnelling, which was calculated again with the walls' scattering added to the modes' widths. Of the heat in those grains, tunnelling aside, half is carried below 100 cm⁻¹ and nine tenths below 628, and the lowest three branches carry 37%. With tunnelling, the conductivity within such a grain is 1.53 W/(m K) along a, 1.77 along b and 1.19 along c. Tunnelling isn't calculated again for the mean values without four-phonon scattering and with one isotope of each element, but is held at 0.94 W/(m K).", "By the fitted force constants, the lowest optical mode at Γ is 70 cm⁻¹, moving the atoms mostly along b, with 63% of its kinetic energy on Ca and 33% on O (21% on O5); and the lowest mode of the waves that double the cell, at q = (1/2, 1/2, 0), is 49 cm⁻¹, with 43% of its kinetic energy on O (20% on O5 and 10% on O6), 38% on La and 10% on Al. A mode can be low because its atoms are heavy, so these shares needn't show which atom is held most loosely.", "At 600 K its phonons are strongly damped. Heat then also shifts their frequencies, which is left out, and can change the value by a third or more.", "A separate calculation of its harmonic spectrum, by frozen waves, found no imaginary mode at its own wavevectors."]}, "run_times": {"this_property": ["Drawing of randomly displaced supercells: 2 s on 4 vCPUs (Intel Xeon).", "r²SCAN single point, 74 runs: from 7 s (72 atoms, 4 k-points) to 56 s (120 atoms, 4 k-points) on 16 vCPUs, summing to 15 min.", "r²SCAN DFPT permittivity and Born charges with their ground state (24 atoms, 32 k-points, further k-points of its own for the field's response): 15 s on 16 vCPUs (AMD EPYC).", "phono3py and FourPhonon, phonon Boltzmann transport with three-phonon scattering and randomly sampled four-phonon processes, after a fit of force constants to given forces (24 atoms, 162 three-phonon q-points): 5.3 min on 16 vCPUs (Intel Xeon).", "Together these used 5.5 vCPU-hours."]}}